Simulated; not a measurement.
{"formula": "LaMn6Ga2Sn4", "space_group": "P6/mmm", "property": "altermagnetism and spin splitting", "method": {"name": "r²SCAN", "program": "dft", "known_error": "Its classing of a given order agreed with a second analysis for all 137 antiferromagnets in our tests, so it is as sure as the calculated order and structure."}, "notes": ["The values leave out spin–orbit coupling.", "The remaining notes are on the crystal's structure and ground state.", "r²SCAN puts grey tin, the reference for Sn, about 0.1 eV per atom too far below white tin, the metal (against the real difference in Mehl et al., arXiv:2010.07168). So a metal's formation energy can be about 0.1 eV too high for each Sn atom, as our fit to measured intermetallics also finds, with a wide scatter. That changes its energy above the hull only where elemental Sn is a competing phase.", "r²SCAN can give a metal moments that are too large, or that the real one lacks, and can choose the wrong order.", "r²SCAN's large moments on Mn made several metals' volumes over 5% too large in our tests."], "caution": "The crystal's structure or ground state is in some doubt; see the notes after the results.", "structure": {"cell": {"a": 5.625, "c": 9.037}, "sites": [["La", "1a", 0, 0, 0], ["Mn", "6i", 0.5, 0, 0.2333], ["Ga", "2c", "1/3", "2/3", 0], ["Sn", "2d", "1/3", "2/3", 0.5], ["Sn", "2e", 0, 0, 0.343]], "relaxed_in": "r²SCAN", "starting_structure": "a guess, made by putting other elements into another crystal's structure, and relaxing or resizing it with learned potentials"}, "values": {"is_altermagnet": false, "largest_spin_moment_within_a_sphere_μB": 3.75}, "ground_state": {"method": "r²SCAN", "program": "dft", "energy_above_hull_meV_per_atom": 56, "magnetic_order": "antiferromagnetic", "kind_of_order_is_decided_in_this_method": false}, "notes_on_the_results": {"notes": ["In the calculated order, spins are opposed in 2/3 of the Mn–Mn pairs at 2.81 Å. The real crystal's pattern can be another.", "It isn't an altermagnet, since a translation takes one spin's atoms to the other's, which makes the two spins' bands the same at every k-point. None of the orders that were searched is one.", "The remaining notes are on the crystal's structure and ground state.", "The magnetic order is undecided, since the lowest states are too close to rank with confidence.", "In its magnetic order, a distortion shifts atoms by up to 0.06 Å, which is averaged out in the structure that is given."]}}